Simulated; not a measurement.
{"formula": "UCo2Ge2", "space_group": "C2/m", "property": "plasma frequency and Fermi velocity", "method": {"name": "r²SCAN", "program": "The DFT code and BoltzTraP2 26.3.1", "known_error": "In our tests on 28 metals, its plasma frequencies missed the measured ones by 13% in the median and were mostly too high, most of all in the magnets Fe and FeSn, at 1.7 and 2.6 times the measured."}, "notes": ["BoltzTraP2 interpolated the bands from 3704 irreducible k-points. The sums over the Fermi surface are at 300 K, without spin–orbit coupling. The plasma frequency is Drude's, unscreened. All electrons are taken to have one mean free path λ, which isn't calculated. Correlations that make electrons heavier are left out.", "In reality an actinide's 5f bands are much changed by spin–orbit coupling and by correlation, which are left out, so these figures are only a rough guide wherever those bands reach the Fermi level.", "These are the figures of the magnetic order that is given, and can change much with that order.", "The remaining notes are on the crystal's structure and ground state.", "r²SCAN puts the magnetic metals Cr, Fe and Co too low in energy beside many of their compounds, so one that has been made can seem unstable, most of all where that element is among its competing phases.", "A partly filled 5f shell has several states in r²SCAN, and a calculation can end in one that is up to 0.1 eV per atom above the lowest, with another gap and another ranking of the magnetic orders. In our tests, r²SCAN's volumes for metals with moments on uranium ran from 4% too small to 7% too large. An order of the 5f electrons can distort a crystal far more here than it really does: in our tests it strained a cubic one by 3.5%.", "DFT can miss strong correlation in the 5f bands of uranium, so the real states at the Fermi level may be quite different.", "r²SCAN can give a metal moments that are too large, or that the real one lacks, and can choose the wrong order."], "caution": "The crystal's structure or ground state is in some doubt; see the notes after the results.", "structure": {"cell": {"a": 5.707, "b": 5.959, "c": 9.235, "beta": 91.13}, "sites": [["U", "4i", 0.2447, 0, 0.758], ["Co", "4g", 0, 0.2566, 0], ["Co", "4i", 0.2186, 0, 0.3787], ["Ge", "4h", 0, 0.269, 0.5], ["Ge", "4i", 0.2476, 0, 0.1305]], "relaxed_in": "r²SCAN", "starting_structure": "a calculated one from the Materials Project"}, "values": {"plasma_frequency_eV": 1.66, "rms_fermi_velocity_1e5_m_per_s": 1.51, "resistivity_times_mean_free_path_1e-16_ohm_m2": 30.9, "lowest_plasma_frequency_eV": 1.34, "highest_plasma_frequency_eV": 1.87, "resistivity_times_mean_free_path_along_best_axis_1e-16_ohm_m2": 26.7, "resistivity_times_mean_free_path_along_worst_axis_1e-16_ohm_m2": 41.1}, "ground_state": {"method": "r²SCAN", "program": "dft", "energy_above_hull_meV_per_atom": 64, "magnetic_order": "antiferromagnetic"}, "notes_on_the_results": {"notes": ["The plasma frequency is 1.87 eV along b, 1.73 at 2° from [10−1] and 1.34 at 25° from [101], with a root mean square of 1.66. On their own k-mesh, these sums have 0.73 states per eV and atom at the Fermi level.", "The resistivity times λ is 26.7 × 10⁻¹⁶ Ω m² along b, 28.4 at 2° from [10−1] and 41.1 at 25° from [101], with a harmonic mean of 30.9.", "The remaining notes are on the crystal's structure and ground state.", "The crystal's relaxation began in space group P4/nmm with 10 atoms in the primitive cell, and didn't keep that symmetry.", "The crystal lies 64 meV per atom above another structure of this formula, a measured one (COD 1540087) in space group I4/mmm.", "The ground state's moments on uranium are the spins alone, without the orbital moments that spin–orbit coupling brings. The real moments on uranium, and their order, may be quite different, and in many such metals they vanish.", "Against the structure on which the magnetic orders were first compared, the lowest one's relaxation strains the crystal by up to 2.6% and shifts atoms by up to 0.19 Å."]}, "run_times": {"this_property": ["r²SCAN single point with band energies, 23 runs (20 atoms, 288 k-points, spin-polarised): from 4.4 min (bands at 185 k-points) to 9.7 min (bands at 337 k-points) on 16 vCPUs, summing to 2.6 h.", "BoltzTraP2, band interpolation and Boltzmann transport, 4 runs (20 atoms, 24 bands): from 5 s (74 irreducible k-points) to 10 s (1,356 irreducible k-points) on 4 vCPUs (AMD EPYC), summing to 27 s.", "BoltzTraP2, band interpolation and Boltzmann transport (20 atoms, 24 bands, 3,704 irreducible k-points): 41 s on 32 vCPUs (AMD EPYC).", "Together these used 42 vCPU-hours."]}}